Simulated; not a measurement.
{"series": "Loss of SMe2 from MF4(SMe2) as a neutral molecule, in the gas", "what_changes": "the central atom, M", "about": "These values are gathered from the members' own records, and the series may have further members that aren't given here. A pair of members is compared in the methods that have both. The methods disagree on it if two put it in opposite orders, each by more than any stated margin, and it's otherwise too close to tell if one is within that margin. Signs are counted likewise. A percentage is null where the mean size is within the margin. Agreement between methods doesn't show that they're right.", "quantities": [{"quantity": "the reaction's enthalpy at 298 K, in kJ/mol", "methods_and_checks": ["Single points, in Gaussian bases, on PBE0-D3(BJ) structures, with shared vibrational and spin–orbit terms. CCSD(T) is in a triple-zeta basis, with MP2's correction to quadruple zeta. A member may never have been made. The check that follows covers only the members that are marked as within it. On 25 measured binding enthalpies of neutral ligands (mostly CO on transition metals, and amines and ethers on group 13), ωB97M-V is off by a mean of 13 kJ/mol (12%), and misses the marks that were set beforehand."], "members": [{"member": "TiF4(SMe2)", "ωB97M-V": 49.5, "PBE0-D3(BJ)": 51.4, "r²SCAN-D4": 54.6, "ωB97M(2)": 51.8, "CCSD(T)": 54.4}, {"member": "ZrF4(SMe2)", "ωB97M-V": 68.9, "PBE0-D3(BJ)": 67.9, "r²SCAN-D4": 70.0, "ωB97M(2)": 70.4, "CCSD(T)": 70.6}, {"member": "HfF4(SMe2)", "ωB97M-V": 73.9, "PBE0-D3(BJ)": 71.9, "r²SCAN-D4": 74.5, "ωB97M(2)": 76.1, "CCSD(T)": 72.3}, {"member": "SiF4(SMe2)", "note": "In the lowest form found, SMe2 is only loosely held, over 1.3 times the sum of the covalent radii from the centre.", "ωB97M-V": 14.9, "PBE0-D3(BJ)": 14.4, "r²SCAN-D4": 16.0, "ωB97M(2)": 12.1, "CCSD(T)": 10.7}, {"member": "GeF4(SMe2)", "ωB97M-V": 43.9, "PBE0-D3(BJ)": 46.8, "r²SCAN-D4": 54.0, "ωB97M(2)": 40.2, "CCSD(T)": 35.5}, {"member": "SnF4(SMe2)", "ωB97M-V": 94.0, "PBE0-D3(BJ)": 97.1, "r²SCAN-D4": 104.5, "ωB97M(2)": 92.6, "CCSD(T)": 89.8}], "agreement": {"margin": 4.0, "all methods": {"on_each_member's_sign": {"agree": 6, "disagree": 0}, "on_each_pair's_order": {"agree": 13, "disagree": 0, "too_close_to_tell": 2}}, "PBE0-D3(BJ) against ωB97M-V": {"on_each_member's_sign": {"agree": 6, "disagree": 0}, "on_each_pair's_order": {"agree": 14, "disagree": 0, "too_close_to_tell": 1}, "mean_difference": 0.733, "mean_absolute_difference_as_percent_of_the_mean_size": 3.3, "mean_absolute_difference_in_changes_between_members_as_percent_of_their_mean_size": 7.8}, "r²SCAN-D4 against ωB97M-V": {"on_each_member's_sign": {"agree": 6, "disagree": 0}, "on_each_pair's_order": {"agree": 14, "disagree": 0, "too_close_to_tell": 1}, "mean_difference": 4.75, "mean_absolute_difference_as_percent_of_the_mean_size": 8.3, "mean_absolute_difference_in_changes_between_members_as_percent_of_their_mean_size": 15.9}, "ωB97M(2) against ωB97M-V": {"on_each_member's_sign": {"agree": 6, "disagree": 0}, "on_each_pair's_order": {"agree": 15, "disagree": 0}, "mean_difference": -0.317, "mean_absolute_difference_as_percent_of_the_mean_size": 4.0, "mean_absolute_difference_in_changes_between_members_as_percent_of_their_mean_size": 9.5}, "CCSD(T) against ωB97M-V": {"on_each_member's_sign": {"agree": 6, "disagree": 0}, "on_each_pair's_order": {"agree": 14, "disagree": 0, "too_close_to_tell": 1}, "mean_difference": -1.97, "mean_absolute_difference_as_percent_of_the_mean_size": 7.2, "mean_absolute_difference_in_changes_between_members_as_percent_of_their_mean_size": 17.2}}}, {"quantity": "the length of the bond that breaks, in Å", "methods_and_checks": ["Relaxed in PBE0-D3(BJ), in the DFT code. On 33 measured gas-phase bond lengths, PBE0-D3(BJ) is off by a mean of 0.009 Å (0.5%), and passes the marks that were set beforehand."], "members": [{"member": "TiF4(SMe2)", "PBE0-D3(BJ)": 2.72}, {"member": "ZrF4(SMe2)", "PBE0-D3(BJ)": 2.852}, {"member": "HfF4(SMe2)", "PBE0-D3(BJ)": 2.816}, {"member": "GeF4(SMe2)", "PBE0-D3(BJ)": 2.535}, {"member": "SnF4(SMe2)", "PBE0-D3(BJ)": 2.619}]}]}